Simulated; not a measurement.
{"series": "Exchange of Me in SiMe3(NHSiMe3) with a co-reactant, in the gas", "what_changes": "the co-reactant", "about": "These values are gathered from the members' own records, and the series may have further members that aren't given here. A pair of members is compared in the methods that have both. The methods disagree on it if two put it in opposite orders, each by more than any stated margin, and it's otherwise too close to tell if one is within that margin. Signs are counted likewise. A percentage is null where the mean size is within the margin. Agreement between methods doesn't show that they're right.", "quantities": [{"quantity": "the reaction's enthalpy at 298 K, in kJ/mol", "methods_and_checks": ["Single points, in Gaussian bases, on PBE0-D3(BJ) structures, with shared vibrational and spin–orbit terms. CCSD(T) is in a triple-zeta basis, with MP2's correction to quadruple zeta. A member may never have been made. The check that follows covers only the members that are marked as within it. On 30 measured exchange enthalpies (nearly all the mean, per ligand, of replacing all of a centre's halides, methyls or hydrides with HF or water), ωB97M-V is off by a mean of 5 kJ/mol (11%), and passes the marks that were set beforehand."], "members": [{"member": "HF, which leaves F on the centre and gives H–Me", "note": "It's within the check.", "ωB97M-V": -161.5, "PBE0-D3(BJ)": -152.4, "r²SCAN-D4": -166.8, "ωB97M(2)": -161.3, "CCSD(T)": -161.1}, {"member": "NH3, which leaves NH2 on the centre and gives H–Me", "note": "It's within the check.", "ωB97M-V": -66.4, "PBE0-D3(BJ)": -62.1, "r²SCAN-D4": -67.8, "ωB97M(2)": -67.3, "CCSD(T)": -67.5}, {"member": "H2O, which leaves OH on the centre and gives H–Me", "note": "It's within the check.", "ωB97M-V": -111.6, "PBE0-D3(BJ)": -104.6, "r²SCAN-D4": -115.8, "ωB97M(2)": -112.6, "CCSD(T)": -112.6}], "agreement": {"margin": 4.0, "all methods": {"on_each_member's_sign": {"agree": 3, "disagree": 0}, "on_each_pair's_order": {"agree": 3, "disagree": 0}}, "PBE0-D3(BJ) against ωB97M-V": {"on_each_member's_sign": {"agree": 3, "disagree": 0}, "on_each_pair's_order": {"agree": 3, "disagree": 0}, "mean_difference": 6.8, "mean_absolute_difference_as_percent_of_the_mean_size": 6.0, "mean_absolute_difference_in_changes_between_members_as_percent_of_their_mean_size": 5.0}, "r²SCAN-D4 against ωB97M-V": {"on_each_member's_sign": {"agree": 3, "disagree": 0}, "on_each_pair's_order": {"agree": 3, "disagree": 0}, "mean_difference": -3.63, "mean_absolute_difference_as_percent_of_the_mean_size": 3.2, "mean_absolute_difference_in_changes_between_members_as_percent_of_their_mean_size": 4.1}, "ωB97M(2) against ωB97M-V": {"on_each_member's_sign": {"agree": 3, "disagree": 0}, "on_each_pair's_order": {"agree": 3, "disagree": 0}, "mean_difference": -0.567, "mean_absolute_difference_as_percent_of_the_mean_size": 0.6, "mean_absolute_difference_in_changes_between_members_as_percent_of_their_mean_size": 1.3}, "CCSD(T) against ωB97M-V": {"on_each_member's_sign": {"agree": 3, "disagree": 0}, "on_each_pair's_order": {"agree": 3, "disagree": 0}, "mean_difference": -0.567, "mean_absolute_difference_as_percent_of_the_mean_size": 0.7, "mean_absolute_difference_in_changes_between_members_as_percent_of_their_mean_size": 1.6}}}, {"quantity": "the saddle point's enthalpy over the separate reactants at 298 K, in kJ/mol", "methods_and_checks": ["Single points, in Gaussian bases, on PBE0-D3(BJ) structures, with shared vibrational and spin–orbit terms. CCSD(T) is in a triple-zeta basis, with MP2's correction to quadruple zeta. A member may never have been made. The check that follows covers only the members that are marked as within it. A check on 9 measured activation energies (of β-hydride elimination from alkyls of B, Al and Ga, and of the decay of SiH4, Si2H6 and GeH4) missed its marks, as only 5 gave a saddle in PBE0. With ωB97M-V added for such saddles, 9 of the same cases give one, and ωB97M-V is off by a mean of 10 kJ/mol (6.3%), and most on Si2H6, whose saddle lies under its products. Its changes between like molecules are 83% off, and too few are clear for a verdict. Any complex of the two reactants isn't calculated here. Where a Lewis acid meets a base such as NH3 or H2O, the barrier from their complex can be higher by 100 kJ/mol or more."], "members": [{"member": "HF, which leaves F on the centre and gives H–Me", "ωB97M-V": 119.6, "PBE0-D3(BJ)": 118.3, "r²SCAN-D4": 103.7, "ωB97M(2)": 127.0, "CCSD(T)": 133.3}, {"member": "NH3, which leaves NH2 on the centre and gives H–Me", "ωB97M-V": 202.6, "PBE0-D3(BJ)": 193.3, "r²SCAN-D4": 192.1, "ωB97M(2)": 207.8, "CCSD(T)": 207.2}, {"member": "H2O, which leaves OH on the centre and gives H–Me", "ωB97M-V": 179.8, "PBE0-D3(BJ)": 172.9, "r²SCAN-D4": 162.7, "ωB97M(2)": 185.7, "CCSD(T)": 187.0}], "agreement": {"margin": 4.0, "all methods": {"on_each_member's_sign": {"agree": 3, "disagree": 0}, "on_each_pair's_order": {"agree": 3, "disagree": 0}}, "PBE0-D3(BJ) against ωB97M-V": {"on_each_member's_sign": {"agree": 3, "disagree": 0}, "on_each_pair's_order": {"agree": 3, "disagree": 0}, "mean_difference": -5.83, "mean_absolute_difference_as_percent_of_the_mean_size": 3.5, "mean_absolute_difference_in_changes_between_members_as_percent_of_their_mean_size": 9.6}, "r²SCAN-D4 against ωB97M-V": {"on_each_member's_sign": {"agree": 3, "disagree": 0}, "on_each_pair's_order": {"agree": 3, "disagree": 0}, "mean_difference": -14.5, "mean_absolute_difference_as_percent_of_the_mean_size": 8.7, "mean_absolute_difference_in_changes_between_members_as_percent_of_their_mean_size": 8.0}, "ωB97M(2) against ωB97M-V": {"on_each_member's_sign": {"agree": 3, "disagree": 0}, "on_each_pair's_order": {"agree": 3, "disagree": 0}, "mean_difference": 6.17, "mean_absolute_difference_as_percent_of_the_mean_size": 3.7, "mean_absolute_difference_in_changes_between_members_as_percent_of_their_mean_size": 2.7}, "CCSD(T) against ωB97M-V": {"on_each_member's_sign": {"agree": 3, "disagree": 0}, "on_each_pair's_order": {"agree": 3, "disagree": 0}, "mean_difference": 8.5, "mean_absolute_difference_as_percent_of_the_mean_size": 5.1, "mean_absolute_difference_in_changes_between_members_as_percent_of_their_mean_size": 11.0}}}]}